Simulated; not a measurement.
{"subject": "A step of wet etching: the Si–Si bond of SiH₂(SiH₃)–SiH₃, attacked in water by H₂O₂, as an oxidant, with 1 further water molecule", "context": "The cluster is a free molecule that stands for one site of silicon, with no lattice to hold it. The etchant is met in peroxide baths. Clusters and etchants are crossed systematically, so this needn't be a workable etch, and one step's rate isn't a film's etch rate.", "cluster_smiles": "[SiH3][SiH2:1][SiH3:2]", "etchant_smiles": "[OH:3][OH:4]", "numbered_atoms": "1 is the centre, 2 leaves it, and 3 or an atom like it attacks, and parts from 4. Protons on N, O, S and halogens are free to move, so the names are of the starting forms.", "total_charge": 0, "method": {"search": "A learned potential (OrbMol-v2), with a correction for the solvent that we fitted to DFT, searched at random for the complexes, intermediates and saddles, with protons passing directly or by way of the other molecules. It kept only paths on which the named etchant breaks the named bond, though a water may bind the centre too, and which leave the cluster's other bonds whole. So an attack by another of the molecules, on another bond or on a capping group may be faster. Most of that search ran on a quicker network that we taught to copy the potential, which then refined the lowest. A further search sought only a 1,2-shift, in which the oxidant's O binds one end of the bond, and the other end moves on to it as the oxidant splits. All structures are closed shells, so no path by way of radicals, or of the solid's own electrons and holes, was searched.", "structures_and_vibrations": "B3LYP-D4 in PySCF, in a C-PCM continuum of water with SMD's radii (but at least 2 Å for metals), then converged the lowest candidates, followed each saddle downhill to both its ends by relaxations in short steps, and gave the vibrations, by differences of its forces. Its basis is def2-SVP on H to F, and def2-TZVP on heavier atoms without the main groups' f functions, with diffuse functions on N, chalcogens and halogens. Every structure, vibration and energy here is from DFT or beyond. ", "energies": "Final energies are single points by PySCF, in the def2-TZVPD basis with density fitting, in SMD's continuum of water at 25 °C, with SMD18's radii for Br and I and at least 2 Å for each metal. Elements past Kr have def2's scalar-relativistic core potentials, and there is no other relativity, no spin–orbit coupling and no counterpoise correction. The second continuum is C-PCM, with 1.2 times the van der Waals radii (1.32 Å for H, and at least 2.4 Å for metals) and no surface tensions. The values in a vacuum are on the same structures. There most ions with two or more negative charges don't bind their last electrons, which only the basis holds in. CCSD(T) is a composite estimate of its basis limit in a vacuum, with ωB97M-V's solvation energy added: Hartree–Fock in quadruple zeta, MP2's correlation extrapolated from triple and quadruple zeta (both by PySCF), and Psi4's DLPNO-CCSD(T) less its local MP2 in triple zeta, with its normal cut-offs, but for a tight one on pairs and looser ones on triples. The bases are jun-cc-pV(n+d)Z for H, B to F and Al to Cl, cc-pwCVnZ for the d block, and aug-cc-pwCVnZ less its highest diffuse shell for the heavier p block, with core potentials from Cu on. The d block's outer cores and the heavier p block's d shells are correlated, and other cores are frozen. On 14 small reactions of ours, the local approximation was 0.014 eV (0.6% of their mean size) from canonical CCSD(T) on average, and at most 0.04 eV (3%), and bound every complex a little too weakly.", "charges_and_bond_orders": "Charges, Wiberg's bond orders (both in intrinsic atomic orbitals) and frontier levels are ωB97M-V's in SMD. Atoms are numbered by their lines in that point's own structure, and angles are in degrees.", "free_energies": "A free energy adds to each method's energy the zero-point and thermal terms of a rigid rotor and harmonic oscillator, with Grimme's free-rotor entropy for soft modes, at 1 mol/L. Each state is the lowest arrangement that was found for it, with no symmetry number or entropy of conformers, so values are for one bond. Changes of conformer and of hydrogen bonds, the moves of protons away from an intermediate's centre or within the reactants' and products' complexes, and a metal's uptake of water are all taken to be fast.", "barriers_and_rates": "The barrier is the largest rise in free energy along the path, from the separate reactants, their complex, or any intermediate that is reached before that rise's top. B3LYP-D4, with estimated thermal terms, judges which minima off the path are so reached. But where such a minimum seemed deep enough to raise the barrier, and its way in lay within about 30 kJ/mol of that top, ωB97M-V at 25 °C settles it for all methods. Every method's barrier is along the path that is lowest by ωB97M-V, which needn't be its own lowest. Rates are Eyring's, with no tunnelling or recrossing. The continuum is that of pure water at 25 °C at every temperature, which is a rough stand-in for a hot or concentrated bath, and its own entropy is counted in the energy. Bringing molecules together costs a gas's entropy here, so a barrier from the separate reactants probably grows too fast with temperature, by roughly 15 kJ/mol in 100 K, and these rates give no reliable activation energy."}, "known_errors": "These calculations missed their check against measurements, in every method. On 31 measured rates of molecules in water, ωB97M-V's barriers are 13 kJ/mol (17%) off on average, which is over a hundredfold in rate. It orders 49 of 53 clearly different pairs of molecules' rates rightly, but its differences are about as far off as the measured ones are large. Against 19 etch rates of Si, Ge and their compounds, each taken as one site's barrier, it's 27 kJ/mol (30%) off, and orders only 16 of 21 clear pairs rightly, so it doesn't predict selectivities. Its 22 activation energies are 30 kJ/mol (51%) too low on average. No molecule tested an oxidation, fluoride's attack on Si, or any bond of Si or Ge but Si–O, and nothing tested HfO₂, ZrO₂, a low-k film or any III–V compound but AlN. For Si–Si and Si–H bonds, ωB97M-V's barriers are 4 kJ/mol (5%) off on average against five etch rates of silicon, in baths with no oxidant. In our oxidations by peroxides, ωB97M-V is on average 14 kJ/mol (about 12% of the barrier) above CCSD(T) at 100 highest saddles whose O–O is over 1.7 Å, by up to 49, but on average level with it at 292 shorter ones. So a barrier with a long O–O is probably too high, and its choice between two mechanisms with unlike O–O lengths is unreliable. The products' complex is the lowest oxidised form that was found, which may lie further steps beyond the last saddle. In our own tests, three new searches in place of the one, with an earlier and less thorough way of following them up, moved 102 barriers by 4 kJ/mol (6%) on average, 13 of them by over 10, and by at most 26. Converging and vibrating the structures again in a triple-zeta basis on every atom moved 21 smaller cases' barriers by 1.2 kJ/mol (1.4%) on average, and by at most 4. The forces leave out the grid's response. Adding it, on a finer grid, moved 34 structures' free energies by 0.3 kJ/mol on average (0.4% of a typical barrier), and by at most 3.", "separate_reactants": {"about": "The zero of every level is the cluster alone at 1 mol/L, and the etchant together with its waters at 1 mol/L, each in the continuum.", "cluster": {"centre": "Si2", "centre's_charge": 0.2, "centre's_neighbours": [{"atoms": "Si2–Si3", "group": "SiH₃, which leaves", "length_ang": 2.348, "bond_order": 1.01, "charge": 0.4}, {"atoms": "Si2–Si1", "group": "SiH₃", "length_ang": 2.347, "bond_order": 1.01, "charge": 0.4, "angle_from_the_leaving_atom": 111}, {"atoms": "Si2–H7", "group": "H", "length_ang": 1.489, "bond_order": 0.96, "charge": -0.11, "angle_from_the_leaving_atom": 110}, {"atoms": "Si2–H8", "group": "H", "length_ang": 1.489, "bond_order": 0.96, "charge": -0.11, "angle_from_the_leaving_atom": 110}], "highest_filled_eV": -9.796, "lowest_empty_eV": 1.121}, "etchant_with_its_waters": {"molecules": "H₂O₂ + H₂O", "highest_filled_eV": -10.835}}, "mechanism": "oxidation in several steps", "lowest_path_found": [{"point": "the reactants' complex", "molecules": "Si₃H₈ + H₂O₂ + H₂O", "free_energy_at_25_C_kJ_per_mol": {"ωB97M-V": 26.7, "PBE0-D3(BJ)": 25.7, "r²SCAN-D4": 27.0, "LC-ωPBE-D3(BJ)": 27.4, "CCSD(T)": 27.8, "ωB97M-V in C-PCM": 32.0}, "energy_without_thermal_terms_by_ωB97M-V_kJ_per_mol": -15.0, "centre": "Si2", "centre's_charge": 0.2, "centre's_neighbours": [{"atoms": "Si2–Si3", "group": "SiH₃, which leaves", "length_ang": 2.348, "bond_order": 1.01, "charge": 0.4}, {"atoms": "Si2–Si1", "group": "SiH₃", "length_ang": 2.347, "bond_order": 1.01, "charge": 0.41, "angle_from_the_leaving_atom": 111}, {"atoms": "Si2–H10", "group": "H", "length_ang": 1.489, "bond_order": 0.95, "charge": -0.12, "angle_from_the_leaving_atom": 111}, {"atoms": "Si2–H11", "group": "H", "length_ang": 1.489, "bond_order": 0.96, "charge": -0.11, "angle_from_the_leaving_atom": 109}], "imaginary_modes_counted_as_real_per_cm": ["5i"]}, {"point": "saddle 1", "what": "Between the two ends of its descents, Si3–O4 forms.", "unstable_mode_per_cm": "36i", "that_mode_mostly_changes": ["Si3–O4"], "free_energy_at_25_C_kJ_per_mol": {"ωB97M-V": 136.6, "PBE0-D3(BJ)": 139.0, "r²SCAN-D4": 132.7, "LC-ωPBE-D3(BJ)": 144.4, "CCSD(T)": 149.1, "ωB97M-V in C-PCM": 149.4}, "energy_without_thermal_terms_by_ωB97M-V_kJ_per_mol": 83.7, "centre": "Si2", "centre's_charge": 0.19, "centre's_neighbours": [{"atoms": "Si2–Si3", "group": "SiH₃(O), which leaves", "length_ang": 2.344, "bond_order": 0.99, "charge": 0.47}, {"atoms": "Si2–Si1", "group": "SiH₃", "length_ang": 2.347, "bond_order": 1.01, "charge": 0.39, "angle_from_the_leaving_atom": 111}, {"atoms": "Si2–H10", "group": "H", "length_ang": 1.494, "bond_order": 0.95, "charge": -0.13, "angle_from_the_leaving_atom": 112}, {"atoms": "Si2–H11", "group": "H", "length_ang": 1.489, "bond_order": 0.96, "charge": -0.12, "angle_from_the_leaving_atom": 112}], "other_changing_bonds": [{"atoms": "Si3–O4", "length_ang": 2.324, "bond_order": 0.16}], "other_imaginary_modes_counted_as_real_per_cm": ["44i"]}, {"point": "intermediate 1", "what": "an intermediate with the bond whole", "molecules": "Si₃H₁₀O₂ + H₂O", "free_energy_at_25_C_kJ_per_mol": {"ωB97M-V": 132.0, "PBE0-D3(BJ)": 133.5, "r²SCAN-D4": 126.5, "LC-ωPBE-D3(BJ)": 139.6, "CCSD(T)": 144.8, "ωB97M-V in C-PCM": 144.6}, "energy_without_thermal_terms_by_ωB97M-V_kJ_per_mol": 82.6, "centre": "Si2", "centre's_charge": 0.18, "centre's_neighbours": [{"atoms": "Si2–Si3", "group": "SiH₃(O), which leaves", "length_ang": 2.346, "bond_order": 0.98, "charge": 0.48}, {"atoms": "Si2–Si1", "group": "SiH₃", "length_ang": 2.347, "bond_order": 1.01, "charge": 0.39, "angle_from_the_leaving_atom": 110}, {"atoms": "Si2–H10", "group": "H", "length_ang": 1.493, "bond_order": 0.95, "charge": -0.13, "angle_from_the_leaving_atom": 112}, {"atoms": "Si2–H11", "group": "H", "length_ang": 1.49, "bond_order": 0.96, "charge": -0.12, "angle_from_the_leaving_atom": 112}], "imaginary_modes_counted_as_real_per_cm": ["40i"]}, {"point": "saddle 2", "what": "Between the two ends of its descents, Si2–O4 forms, Si2–Si3 breaks and O4–O5 breaks.", "unstable_mode_per_cm": "148i", "that_mode_mostly_changes": ["Si2–O4", "Si3–O4", "O4–O5"], "free_energy_at_25_C_kJ_per_mol": {"ωB97M-V": 137.1, "PBE0-D3(BJ)": 134.4, "r²SCAN-D4": 118.8, "LC-ωPBE-D3(BJ)": 150.7, "CCSD(T)": 147.7, "ωB97M-V in C-PCM": 147.1}, "energy_without_thermal_terms_by_ωB97M-V_kJ_per_mol": 85.4, "centre": "Si2", "centre's_charge": 0.17, "centre's_neighbours": [{"atoms": "Si2–Si3", "group": "SiH₃(O), which leaves", "length_ang": 2.391, "bond_order": 0.88, "charge": 0.56}, {"atoms": "Si2–Si1", "group": "SiH₃", "length_ang": 2.347, "bond_order": 1.01, "charge": 0.39, "angle_from_the_leaving_atom": 104}, {"atoms": "Si2–O4", "group": "O(O)(Si)", "length_ang": 2.686, "bond_order": 0.09, "charge": -0.56, "hydrogen_bonds_accepted": 0, "angle_from_the_leaving_atom": 45}, {"atoms": "Si2–H10", "group": "H", "length_ang": 1.493, "bond_order": 0.94, "charge": -0.14, "angle_from_the_leaving_atom": 109}, {"atoms": "Si2–H11", "group": "H", "length_ang": 1.49, "bond_order": 0.95, "charge": -0.13, "angle_from_the_leaving_atom": 120}], "other_changing_bonds": [{"atoms": "Si3–O4", "length_ang": 1.943, "bond_order": 0.33}, {"atoms": "O4–O5", "length_ang": 1.521, "bond_order": 0.88}]}, {"point": "the products' complex", "molecules": "Si₃H₈O + 2 H₂O", "free_energy_at_25_C_kJ_per_mol": {"ωB97M-V": -465.6, "PBE0-D3(BJ)": -441.1, "r²SCAN-D4": -452.5, "LC-ωPBE-D3(BJ)": -454.3, "CCSD(T)": -473.6, "ωB97M-V in C-PCM": -464.9}, "energy_without_thermal_terms_by_ωB97M-V_kJ_per_mol": -514.7, "centre": "Si2", "centre's_charge": 0.84, "centre's_neighbours": [{"atoms": "Si2–Si3", "group": "SiH₃(O), which leaves", "length_ang": 3.116, "bond_order": 0, "charge": 1.03}, {"atoms": "Si2–Si1", "group": "SiH₃", "length_ang": 2.349, "bond_order": 0.97, "charge": 0.36}, {"atoms": "Si2–O4", "group": "O(Si)", "length_ang": 1.67, "bond_order": 0.7, "charge": -1.0, "hydrogen_bonds_accepted": 1}, {"atoms": "Si2–H10", "group": "H", "length_ang": 1.487, "bond_order": 0.92, "charge": -0.15}, {"atoms": "Si2–H11", "group": "H", "length_ang": 1.482, "bond_order": 0.93, "charge": -0.14}]}], "barrier": {"at_25_C_kJ_per_mol": {"ωB97M-V": 137.1, "PBE0-D3(BJ)": 139.0, "r²SCAN-D4": 132.7, "LC-ωPBE-D3(BJ)": 150.7, "CCSD(T)": 149.1, "ωB97M-V in C-PCM": 149.4}, "range_over_the_methods_kJ_per_mol": 18.0, "that_range_as_percent_of_ωB97M-V's_barrier": 13, "by_ωB97M-V_it_runs": "from the separate reactants to saddle 2", "its_parts_by_ωB97M-V_kJ_per_mol": {"energy_in_a_vacuum": 123.8, "the_continuum": -38.4, "zero_point_energy": 2.7, "thermal_enthalpy": -2.6, "minus_T_times_entropy": 51.6}, "the_same_rise_by_the_structures'_B3LYP-D4_kJ_per_mol": 145.7}, "rates": [{"celsius": 25, "barrier_by_ωB97M-V_kJ_per_mol": 137.1, "log10_of_the_rate_per_second_with_1_mol_per_L_of_etchant": {"ωB97M-V": -11.2, "PBE0-D3(BJ)": -11.6, "r²SCAN-D4": -10.5, "LC-ωPBE-D3(BJ)": -13.6, "CCSD(T)": -13.3, "ωB97M-V in C-PCM": -13.4}, "log10_of_the_dilute_rate_constant_from_the_separate_reactants_by_ωB97M-V_L_per_mol_s": -11.2}, {"celsius": 80, "barrier_by_ωB97M-V_kJ_per_mol": 146.8, "log10_of_the_rate_per_second_with_1_mol_per_L_of_etchant": {"ωB97M-V": -8.8, "PBE0-D3(BJ)": -9.1, "r²SCAN-D4": -8.2, "LC-ωPBE-D3(BJ)": -10.9, "CCSD(T)": -10.6, "ωB97M-V in C-PCM": -10.6}}], "another_path": {"mechanism": "oxidation in one step", "points": ["the reactants' complex", {"point": "saddle 3", "what": "Between the two ends of its descents, Si2–O5 forms, Si3–O5 forms, Si2–Si3 breaks and O4–O5 breaks.", "unstable_mode_per_cm": "314i", "that_mode_mostly_changes": ["O4–O5", "Si3–O5", "Si2–O5"], "free_energy_at_25_C_kJ_per_mol": {"ωB97M-V": 142.4, "PBE0-D3(BJ)": 136.5, "r²SCAN-D4": 118.7, "LC-ωPBE-D3(BJ)": 158.7, "CCSD(T)": 152.2, "ωB97M-V in C-PCM": 151.9}, "energy_without_thermal_terms_by_ωB97M-V_kJ_per_mol": 94.8, "centre": "Si2", "centre's_charge": 0.41, "centre's_neighbours": [{"atoms": "Si2–Si3", "group": "SiH₃, which leaves", "length_ang": 2.398, "bond_order": 0.85, "charge": 0.36}, {"atoms": "Si2–Si1", "group": "SiH₃", "length_ang": 2.346, "bond_order": 0.98, "charge": 0.36, "angle_from_the_leaving_atom": 113}, {"atoms": "Si2–O5", "group": "O(O)", "length_ang": 1.913, "bond_order": 0.37, "charge": -0.54, "hydrogen_bonds_accepted": 0, "angle_from_the_leaving_atom": 76}, {"atoms": "Si2–H10", "group": "H", "length_ang": 1.545, "bond_order": 0.79, "charge": -0.24, "angle_from_the_leaving_atom": 90}, {"atoms": "Si2–H11", "group": "H", "length_ang": 1.507, "bond_order": 0.88, "charge": -0.18, "angle_from_the_leaving_atom": 133}], "other_changing_bonds": [{"atoms": "Si3–O5", "length_ang": 2.676, "bond_order": 0.11}, {"atoms": "O4–O5", "length_ang": 1.543, "bond_order": 0.85}]}, "the products' complex"], "barrier_at_25_C_kJ_per_mol": {"ωB97M-V": 142.4, "PBE0-D3(BJ)": 136.5, "r²SCAN-D4": 118.7, "LC-ωPBE-D3(BJ)": 158.7, "CCSD(T)": 152.2, "ωB97M-V in C-PCM": 151.9}}, "rival_saddles": [{"between_the_same_states_as": "saddle 3", "point": "saddle 4", "what": "Between the two ends of its descents, Si2–O4 forms, Si3–O5 forms, Si2–Si3 breaks and O4–O5 breaks.", "unstable_mode_per_cm": "573i", "that_mode_mostly_changes": ["O4–O5", "Si2–O4"], "free_energy_at_25_C_kJ_per_mol": {"ωB97M-V": 157.5, "PBE0-D3(BJ)": 133.8, "r²SCAN-D4": 90.7, "LC-ωPBE-D3(BJ)": 186.5, "CCSD(T)": 135.2, "ωB97M-V in C-PCM": 158.2}, "energy_without_thermal_terms_by_ωB97M-V_kJ_per_mol": 113.0, "centre": "Si2", "centre's_charge": 0.23, "centre's_neighbours": [{"atoms": "Si2–Si3", "group": "SiH₃(O), which leaves", "length_ang": 2.504, "bond_order": 0.65, "charge": 0.64}, {"atoms": "Si2–Si1", "group": "SiH₃", "length_ang": 2.349, "bond_order": 0.99, "charge": 0.4, "angle_from_the_leaving_atom": 103}, {"atoms": "Si2–O4", "group": "OH(O)(Si)", "length_ang": 2.583, "bond_order": 0.19, "charge": -0.48, "hydrogen_bonds_accepted": 0, "angle_from_the_leaving_atom": 44}, {"atoms": "Si2–H10", "group": "H", "length_ang": 1.484, "bond_order": 0.95, "charge": -0.12, "angle_from_the_leaving_atom": 126}, {"atoms": "Si2–H11", "group": "H", "length_ang": 1.489, "bond_order": 0.95, "charge": -0.1, "angle_from_the_leaving_atom": 98}], "other_changing_bonds": [{"atoms": "O4–O5", "length_ang": 1.747, "bond_order": 0.67}]}], "net_reaction": {"about": "That bond's reaction with the neutral reagent, between separate molecules in the continuum with no explicit water, each at 1 mol/L but for water, which is pure. The path's own products may differ from these, as by taking up water. Against eight measured equilibria, ωB97M-V's net reactions are 28 kJ/mol (109%) too favourable for the four in which HF replaces a borate's OH, and 6 (47%) off on average for the rest.", "smiles": "OO + [SiH3][SiH2][SiH3] >> O + [SiH3]O[SiH2][SiH3]", "free_energy_at_25_C_kJ_per_mol": {"ωB97M-V": -490.0, "PBE0-D3(BJ)": -463.2, "r²SCAN-D4": -476.5, "LC-ωPBE-D3(BJ)": -479.0, "CCSD(T)": -498.5, "ωB97M-V in C-PCM": -492.0}, "energy_without_thermal_terms_by_ωB97M-V_kJ_per_mol": -505.6}, "other_saddles_or_held_points": {"about": "These are the structures' own B3LYP-D4 energies, with no thermal terms, above the reactants' complex. None is on the paths above.", "list": [{"between": ["the reactants' complex", "an adduct"], "is_a_saddle": true, "energy_kJ_per_mol": 108.5, "changing_bonds_ang": ["Si–O 2.25"]}, {"between": ["the products' complex", "an adduct"], "is_a_saddle": true, "energy_kJ_per_mol": 111.2, "changing_bonds_ang": ["Si–Si 2.39", "Si–O 1.91", "Si–O 2.73", "O–O 1.54"]}]}, "starts_in_the_search": 18579, "series": ["Si–SiH₃, with H or SiH₃ on the centre, in which what changes is the number of SiH₃ groups on the centre", "Si(SiH₃)–SiH₃, with H or OH on the centre, in which what changes is the number of OH groups on the centre", "Si(SiH₃)–SiH₃, with H or F on the centre, in which what changes is the number of F groups on the centre", "MH₂ with two M′H₃ groups, one of which leaves, in which what changes is the elements M and M′", "SiH₂(SiH₃)–SiH₃ with each etchant"], "structures_ang": {"the separate cluster": ["Si 0.111 -1.782 0.814", "Si -0.860 0.305 0.353", "Si 0.521 1.559 -1.073", "H 0.327 -2.533 -0.451", "H 1.427 -1.596 1.481", "H -0.759 -2.597 1.703", "H -2.189 0.105 -0.289", "H -1.071 1.049 1.626", "H -0.070 2.893 -1.359", "H 0.709 0.839 -2.360", "H 1.854 1.757 -0.445"], "the reactants' complex": ["Si -2.219 -1.063 -0.703", "Si -1.058 0.963 -0.939", "Si -0.484 1.838 1.162", "O 2.932 -0.005 -1.191", "O 2.593 0.442 0.135", "O 1.530 -1.777 1.239", "H -1.363 -2.054 0.005", "H -2.598 -1.632 -2.023", "H -3.454 -0.859 0.100", "H 0.158 0.734 -1.767", "H -1.914 1.943 -1.664", "H 0.463 2.977 1.035", "H -1.718 2.329 1.833", "H 0.127 0.796 2.024", "H 2.156 0.268 -1.716", "H 0.628 -1.945 0.923", "H 2.196 -0.377 0.541", "H 2.025 -2.578 1.005"], "saddle 1": ["Si 1.898 1.324 -0.492", "Si -0.410 1.505 -0.105", "Si -1.615 0.234 -1.662", "O -0.635 -1.546 -0.536", "O -1.105 -1.771 0.843", "O 0.921 -1.502 2.257", "H 2.215 1.598 -1.921", "H 2.677 2.287 0.335", "H 2.384 -0.045 -0.170", "H -0.768 2.953 -0.176", "H -0.673 1.074 1.296", "H -0.806 -0.548 -2.637", "H -2.175 1.313 -2.574", "H -2.868 -0.402 -1.179", "H 0.891 -0.635 2.696", "H -0.244 -1.671 1.466", "H -1.392 -2.704 0.878", "H 1.705 -1.465 1.681"], "intermediate 1": ["Si 1.905 1.339 -0.486", "Si -0.403 1.512 -0.093", "Si -1.588 0.180 -1.619", "O -0.651 -1.532 -0.553", "O -1.125 -1.744 0.825", "O 0.904 -1.510 2.226", "H 2.218 1.602 -1.918", "H 2.690 2.306 0.330", "H 2.391 -0.028 -0.157", "H -0.780 2.953 -0.193", "H -0.644 1.108 1.321", "H -0.780 -0.573 -2.623", "H -2.151 1.265 -2.533", "H -2.861 -0.430 -1.149", "H 0.882 -0.646 2.673", "H -0.255 -1.659 1.449", "H -1.433 -2.671 0.858", "H 1.682 -1.472 1.643"], "saddle 2": ["Si -1.504 -1.139 1.681", "Si -0.961 -1.776 -0.512", "Si -0.680 0.292 -1.679", "O 1.094 -0.116 -0.999", "O 2.070 1.050 -0.997", "O 1.939 1.733 1.373", "H -0.349 -0.415 2.287", "H -1.843 -2.278 2.579", "H -2.664 -0.205 1.683", "H -2.121 -2.514 -1.093", "H 0.163 -2.750 -0.430", "H -2.178 0.340 -2.057", "H -0.668 1.568 -0.899", "H -0.152 0.424 -3.070", "H 1.574 2.630 1.457", "H 2.049 1.374 0.033", "H 2.938 0.631 -1.166", "H 1.294 1.150 1.811"], "the products' complex": ["Si 0.868 1.945 -1.279", "Si 0.883 -0.401 -1.173", "Si -2.112 -1.229 -0.942", "O -0.540 -0.946 -0.490", "O 1.763 0.847 2.651", "O -0.062 -1.232 2.315", "H 0.721 2.518 0.086", "H 2.141 2.434 -1.873", "H -0.266 2.415 -2.117", "H 1.016 -0.993 -2.531", "H 1.985 -0.902 -0.317", "H -2.137 -2.190 -2.070", "H -2.806 -1.791 0.237", "H -2.749 0.044 -1.357", "H 1.399 1.603 2.166", "H 1.093 0.134 2.535", "H -0.305 -1.188 1.369", "H -0.892 -1.070 2.790"], "saddle 3": ["Si 1.185 -1.590 -0.306", "Si -1.001 -0.840 0.096", "Si -1.428 -0.351 2.404", "O -0.620 1.862 -1.078", "O -0.747 1.051 0.229", "O 1.802 2.156 -1.467", "H 1.662 -2.393 0.857", "H 1.253 -2.481 -1.500", "H 2.203 -0.519 -0.519", "H -1.551 -2.268 0.304", "H -1.774 -0.574 -1.170", "H -0.786 0.808 3.083", "H -2.899 -0.209 2.608", "H -1.006 -1.575 3.148", "H -1.029 1.282 -1.758", "H 0.435 1.949 -1.283", "H 2.291 1.342 -1.253", "H 2.009 2.349 -2.397"], "saddle 4": ["Si -1.491 -2.156 0.682", "Si -1.546 0.069 -0.072", "Si 0.342 0.132 -1.716", "O 0.628 1.431 -0.369", "O 2.004 2.506 -0.328", "O 1.278 0.387 1.915", "H -2.728 -2.492 1.436", "H -0.323 -2.340 1.581", "H -1.362 -3.086 -0.469", "H -1.722 0.988 1.080", "H -2.664 0.304 -1.026", "H 1.626 -0.573 -1.482", "H 0.396 1.173 -2.771", "H -0.475 -0.956 -2.395", "H 0.887 1.006 0.529", "H 1.537 3.258 -0.732", "H 1.591 -0.529 1.839", "H 2.024 0.877 2.298"]}, "run_times": ["search by a learned potential (OrbMol-v2) plus a model of solvation, 4 runs (7 to 18 atoms): 46 to 1,242 s each on 16 vCPUs (AMD EPYC).", "convergence of saddles, with the descents to their ends, by B3LYP-D4 in C-PCM water, in PySCF, 8 runs (18 atoms): 297 to 1,195 s each on 4 vCPUs (AMD EPYC, Intel Xeon).", "relaxation of the lowest candidates by B3LYP-D4 in C-PCM water, in PySCF, 8 runs (3 to 18 atoms): 17 to 392 s each on 4 vCPUs (AMD EPYC, Intel Xeon).", "search by a learned potential (OrbMol-v2) plus a model of solvation, 2 runs (18 atoms): 230 to 332 s each on 32 vCPUs (AMD EPYC, Intel Xeon).", "vibrations by B3LYP-D4 in C-PCM water, in PySCF, 8 runs (18 atoms): 180 to 262 s each on 16 vCPUs (AMD EPYC, Intel Xeon).", "def2-TZVPD single points in PySCF, in four functionals in SMD water, and in ωB97M-V also in C-PCM and a vacuum, 15 runs (3 to 18 atoms): 18 to 350 s each on 4 vCPUs (AMD EPYC, Intel Xeon).", "vibrations by B3LYP-D4 in C-PCM water, in PySCF, 5 runs (3 to 12 atoms): 7 to 183 s each on 4 vCPUs (AMD EPYC).", "search by a learned potential (OrbMol-v2) plus a model of solvation, 3 runs (3 to 7 atoms): 10 to 306 s each on 4 vCPUs (AMD EPYC)."]}